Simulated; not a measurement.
{"step": "CpH* → (Cp)* + H*", "abbreviations": {"CpH": "cyclopentadiene, C5H6", "Cp": "cyclopentadienyl, C5H5"}, "face": "θ-CuAl₂(001)", "about": "Part of a network of reactions for the thermal atomic layer deposition of CuAl2 on itself. The slab was cut from the crystal at rev-vdW-DF2's lattice (a = 6.044, c = 4.870 Å), and is 7.1 Å thick, with its lowest 55% of atoms held and Al outermost. In rev-vdW-DF2 it had the lowest surface energy of 29 endings of 9 low-index faces that aren't polar, each in its smallest cell, at chemical potentials midway between those of the film's equilibria with its two neighbouring solids. In rev-vdW-DF2's tests of this slab with Cl, CO and an adatom, a finer k-mesh than the energies' moved an energy of adsorption by up to 0.07 eV (5.8%), a wider cell (where the site was the same) by 0.02 eV (1.8%), and more held layers by 0.10 eV (8.0%), where the percentages are of those energies' mean size. The film is taken to be this form of the crystal, though it may grow in another, or be amorphous.", "method": "Plane-wave PAW DFT in our DFT code. rev-vdW-DF2 made the structures and vibrations, from starts that learned potentials proposed, and r²SCAN+rVV10, optB88-vdW and RPBE are single points on those structures. optB88-vdW is close kin to rev-vdW-DF2, so their agreement shows little, and RPBE has no dispersion, so it binds large fragments too weakly. A star marks what is adsorbed. Each fragment is alone in its cell on a clean face, where a film that grows is crowded and rough. Energies are electronic, with no zero-point energy unless they say so. The slab is Al64Cu24, with its lowest 48 atoms held, in a cell of 1.46 nm² by 25 Å, with a dipole correction. Its k-mesh is 3×3 for structures and 3×3 for energies, which are extrapolated from a Gaussian smearing of 0.2 eV. Each energy had a search for lower electronic states. rev-vdW-DF2's also tested for a magnet, and the other methods have spin only where it found one. Wavenumbers are with the slab held still, so by the reduced mass the stretch of a bond to one of its atoms is too low, by up to about half where that atom is much the lighter. Reactants and products are each at their lowest found, and apart, from runs that aren't among those timed here. Free molecules and solids were relaxed in rev-vdW-DF2 too, in cells and meshes of their own, and each method has one cutoff for them and the slab. Atoms count as bonded within 1.22 times the sum of their covalent radii plus 0.1 Å, and hollows of different stacking aren't told apart.", "search": "The learned potential PET-MAD began 18 scans and 40 guesses with the bonds half made, and refined the lowest, which it also tried at 24 other places. Another learned potential climbed from 32 copies of the lowest tops. DFT tried 4 of the lowest paths, and a lower one may exist. Moves between sites and conformers are taken to be faster than the step. One calculator jumped between all these structures, which is the likely cause of any warning on its trajectory's energy.", "known_errors": ["Against 15 barriers of small molecules on Ru, Rh, Ir and NiAl, derived from measurements (three are those of functionals that match molecular beams, one of them RPBE), the mean absolute error was 0.41 eV (46% of the mean size) in rev-vdW-DF2, 0.50 (55%) in r²SCAN+rVV10, 0.35 (39%) in optB88-vdW and 0.16 (18%) in RPBE. On average rev-vdW-DF2 put the 7 from the gas 0.56 eV (77%) too low, the 5 splittings on the surface 0.29 eV (31%) too low and the 3 recombinations 0.28 eV (22%) too high. In rev-vdW-DF2, 29 differences between them of over 0.2 eV (0.87 on average) were 58% off, and 86% had the right sign. So rev-vdW-DF2 missed our pass mark (0.2 eV and 25%, with differences under 50% off and 85% right in sign). RPBE met it. Trends between faces are barely tested. No measured case had a halogen, a precursor or a large ligand, or was on Mo or a silicide.", "A random 162 steps were searched again on PET-MAD alone, about three times as hard and from another seed. In rev-vdW-DF2 its top was over 0.1 eV lower (about 14% of a typical barrier) in 24, and that much higher in 11. Only 10 of the lower ones were converged saddles that lead to the products, and those were at most 0.5 eV lower.", "As a test of the program alone, VASP made r²SCAN+rVV10 single points on the same structures for 1099 steps of smaller fragments without spin. Its barriers differed from our DFT code's by a mean 0.004 eV (0.6% of their mean size), and by at most 0.03."], "outcome": "The top is a saddle that was converged on DFT's forces, with a negative curvature along its mode. DFT relaxations from its two sides gave the structures before and after it. Those could stop at 0.05 eV/Å, so either may be a shelf and no true minimum.", "top_above_the_reactants_eV": {"rev-vdW-DF2": 1.07, "r²SCAN+rVV10": 1.32, "optB88-vdW": 1.06, "RPBE": 1.04, "range": "0.28 eV, 25% of their mean size (0.26 eV without RPBE)"}, "top_above_the_free_molecule_eV": {"rev-vdW-DF2": -0.45, "r²SCAN+rVV10": -0.41, "optB88-vdW": -0.52, "RPBE": 0.43, "range": "0.95 eV, 210% of their mean size (0.11 eV without RPBE)", "signs": "differ, but only by RPBE's"}, "reaction_energy_eV": {"rev-vdW-DF2": 0.42, "r²SCAN+rVV10": 0.64, "optB88-vdW": 0.39, "RPBE": 0.34, "range": "0.30 eV, 67% of their mean size (0.25 eV without RPBE)", "signs": "agree"}, "rates": {"about": "By transition-state theory, at kT/h over the highest in free energy of the top and the two sides, with no tunnelling, diffusion or count of equivalent paths. Where two fragments meet, a constant is per site, and is to be multiplied by both coverages. The adsorbate's atoms vibrate harmonically on a rigid slab, with imaginary modes and those under 50 cm⁻¹ raised to that, which understates the entropy of what is loosely bound.", "°C": [200, 300, 400], "forward": {"rev-vdW-DF2_zero_point_change_to_the_top_eV": -0.19, "rev-vdW-DF2_prefactor_over_the_top_at_300_°C_per_s": "1.6e+13", "log10_rate_constant_per_s": {"rev-vdW-DF2": [3.8, 5.5, 6.7], "r²SCAN+rVV10": [1.1, 3.3, 4.8], "optB88-vdW": [3.9, 5.6, 6.8], "RPBE": [4.1, 5.7, 6.9], "range": [3.0, 2.4, 2.1], "range_without_RPBE": [2.8, 2.3, 2.0]}}, "backward": {"rev-vdW-DF2_zero_point_change_to_the_top_eV": -0.05, "rev-vdW-DF2_prefactor_over_the_top_at_300_°C_per_s": "5.8e+11", "log10_rate_constant_per_s": {"rev-vdW-DF2": [5.4, 6.5, 7.3], "r²SCAN+rVV10": [5.0, 6.2, 7.0], "optB88-vdW": [5.1, 6.3, 7.1], "RPBE": [4.8, 6.0, 6.8], "range": [0.6, 0.5, 0.5], "range_without_RPBE": [0.4, 0.3, 0.3]}}, "from_the_gas": {"about": "Of an ideal gas that is trapped at every collision, and then either leaves or takes this step, on 15 sites a nm².", "collisions_per_site_and_s_at_10_Pa": [9900.0, 9000.0, 8300.0], "log10_chance_per_collision": {"rev-vdW-DF2": [0.0, -0.1, -0.4], "r²SCAN+rVV10": [0.0, -0.3, -0.6], "optB88-vdW": [0.0, 0.0, -0.2], "RPBE": [-7.9, -7.2, -6.7], "range": [7.9, 7.2, 6.5], "range_without_RPBE": [0.0, 0.3, 0.4]}}}, "in_rev-vdW-DF2": {"apart": {"CpH*": "C to 1 Al (×2)", "(Cp)*": "C to 1 Al", "H*": "H to 1 Al"}, "along_the_path": {"before": {"eV_against_the_top_on_the_structures_mesh": -1.05, "parting_C7–H9_Å": 1.11, "bonded": "C to 1 Al (×2)"}, "top": {"eV_against_the_top_on_the_structures_mesh": 0.0, "parting_C7–H9_Å": 1.63, "bonded": "C to 1 Al (×2); H to 1 Al"}, "after": {"eV_against_the_top_on_the_structures_mesh": -0.54, "parting_C7–H9_Å": 2.82, "bonded": "C to 1 Al; H to 1 Al"}}, "at_the_top": {"bonds_to_the_slab_Å": {"C1–Al(s)": [2.11], "H9–Al(s)": [1.73], "C10–Al(s)": [2.13]}, "own_bonds_Å": {"C1–C3": 1.47, "C3–C5": 1.38, "C5–C7": 1.44, "C1–C10": 1.53, "C7–C10": 1.46}, "bader_charge_e": -1.5, "bader_charges_e": {"C1": -0.53, "C3": -0.08, "C5": -0.05, "C7": -0.03, "C10": -0.47}, "work_function_eV": {"clean": 4.06, "with_it": 3.82}, "largest_move_of_a_slab_atom_Å": 0.49, "wavenumbers_cm-1": "704i 73 99 169 173 264 371 488 560 704 734 771 776 796 834 848 891 909 970 1024 1028 1087 1167 1226 1275 1305 1370 1482 2919 3016 3078 3082 3110", "structure_Å": "C1 0.00 0.00 2.24; H2 -0.33 -0.86 2.85; C3 -0.53 1.29 2.70; H4 -1.60 1.51 2.77; C5 0.47 2.16 3.06; H6 0.32 3.18 3.42; C7 1.75 1.54 2.85; H8 2.64 1.78 3.44; H9 2.36 2.55 1.73; C10 1.51 0.23 2.26; H11 2.15 -0.60 2.59; Al(s) -0.85 -0.50 0.37; Al(s) 2.88 3.30 0.25; Al(s) 2.01 0.37 0.19"}}, "notes": ["No barrier was sought between the gas and its adsorbed state."], "run_times": ["a search for a fragment's poses with the learned potential PET-MAD (99 atoms): 702 s on 16 vCPUs (AMD EPYC).", "a search for a step's saddles with the learned potential PET-MAD (99 atoms): 900 s on 16 vCPUs (AMD EPYC).", "rev-vdW-DF2 search for a saddle and its ends in our DFT code, with the learned potential PET-MAD choosing the steps, 2 runs (99 atoms): 1,682 to 1,893 s each on 16 vCPUs (AMD EPYC, Intel Xeon).", "rev-vdW-DF2 relaxation of a slab in our DFT code (88 atoms): 45 s on 16 vCPUs (AMD EPYC).", "rev-vdW-DF2 single point on a slab in our DFT code, with a search for lower electronic states, 3 runs (88 to 99 atoms): 29 to 243 s each on 16 vCPUs (AMD EPYC).", "r²SCAN+rVV10 single point on a slab in our DFT code, with a search for lower electronic states, 2 runs (88 to 99 atoms): 112 to 115 s each on 16 vCPUs (AMD EPYC).", "optB88-vdW single point on a slab in our DFT code, with a search for lower electronic states, 2 runs (88 to 99 atoms): 32 to 51 s each on 16 vCPUs (AMD EPYC).", "RPBE single point on a slab in our DFT code, with a search for lower electronic states, 2 runs (88 to 99 atoms): 34 to 35 s each on 16 vCPUs (AMD EPYC).", "searches for saddles and their ends with a learned potential, and not DFT (99 atoms): 15 s on one shared H100.", "rev-vdW-DF2 force constants of an adsorbate by finite differences in our DFT code, 2 runs (99 atoms): 580 to 860 s each on 16 vCPUs (AMD EPYC)."]}